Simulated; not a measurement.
{"formula": "Nb6MnSn", "space_group": "Pm-3", "property": "electric field gradients and quadrupole couplings", "method": {"name": "r²SCAN", "program": "dft", "known_error": "In our tests on 74 crystals, none a known magnet or with a U, 83 quadrupole couplings lay typically 10% from the measured ones, but small ones can be far off, and in four salts with nearly degenerate d orbitals Fe's Mössbauer splittings were mostly 1.6 to 3 times too large."}, "notes": ["The gradients are for atoms at rest. Vzz is the tensor's principal value of largest size. A coupling is the size of eQVzz/h, for the isotope's tabulated quadrupole moment Q (Stone, IAEA, INDC(NDS)-0833, 2021).", "Spin–orbit coupling is left out, which can move the gradients at and beside Sn. In our tests it moved some heavy elements' by next to nothing, and Bi's in Bi₂Se₃ by over half.", "The gradients are those of the magnetic state, whose order, uneven filling of the orbitals or slight distortion can give a site a gradient or an asymmetry that the structure's symmetry forbids. Where it makes a site's atoms differ, the largest is given. An NQR line leaves out the hyperfine field of that order, which would split it.", "The remaining notes are on the crystal's structure and ground state.", "r²SCAN can give a metal moments that are too large, or that the real one lacks, and can choose the wrong order."], "values": {"sites": {"Nb": {"Vzz_1e21_V_per_m2": 9.81, "asymmetry": 0.78, "Vzz_axis": "along ⟨100⟩ (towards a neighbouring Nb)", "isotope": "93Nb", "quadrupole_coupling_size_MHz": 75.9, "highest_NQR_line_MHz": 12.0}, "Mn": {"Vzz_1e21_V_per_m2": 0.0}, "Sn": {"Vzz_1e21_V_per_m2": 0.0}}}, "structure": {"cell": {"a": 5.237}, "sites": [["Nb", "6f", 0.2418, 0, 0.5], ["Mn", "1a", 0, 0, 0], ["Sn", "1b", 0.5, 0.5, 0.5]], "relaxed_in": "r²SCAN", "starting_structure": "a calculated one from the Alexandria database"}, "ground_state": {"method": "r²SCAN", "program": "dft", "energy_above_hull_meV_per_atom": 14, "magnetic_order": "ferromagnetic"}, "notes_on_the_results": {"notes": ["By Löwdin's projections, Nb's d orbitals hold 4.41 electrons, and dxy + dx²−y² − (dxz + dyz)/2 − dz² is −0.18, with z along the axis of Vzz. These counts move charge from anions to cations, so they compare only between sites with like neighbours, and to about 0.03 electron. A positive imbalance makes Vzz more positive, but uneven p orbitals, which aren't counted, often outweigh it."]}, "run_times": {"this_property": ["r²SCAN single point with electric field gradients, 2 runs (8 atoms, spin-polarised): 25 s (1,372 k-points) and 33 s (2,662 k-points) on 16 vCPUs (AMD EPYC).", "r²SCAN single point (8 atoms, 686 k-points, spin-polarised): 45 s on 4 vCPUs (AMD EPYC).", "Together these used 18 vCPU-minutes."]}}